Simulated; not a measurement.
{"property": "binding energies and charge levels of a defect pair", "host": "bulk 2H-WS₂", "formula": "WS2", "space_group": "P6_3/mmc", "defect": "Mo on a site of W next to a vacancy of W", "symbol": "Mo_W–v_W", "method": "The defects' values and the gaps are calculated by DFT, and not measured. The main ones are the hybrid HSE06's, with r²SCAN's beside them where those were obtained. The program is the DFT code, a plane-wave PAW code, at 420 eV, with one mean-value k-point in each supercell. In every functional the cell is held at the measured lattice, and the host's sites and the distances between them are r²SCAN's. At each charge r²SCAN relaxed many starts in the small cell (sites, bonds made or broken, spins and random moves), and the best of those in the main cell. HSE06 then relaxed the best few at the charges that might be stable, with further starts where a carrier might settle on one atom. Charged cells have Kumagai and Oba's correction (Phys. Rev. B 89, 195205), by our own code, with the static permittivity. Band edges are the perfect crystal's in the same functional, a hybrid's from a coarse mesh plus r²SCAN's change to a fine one, and they aren't shifted to the measured gap. As a check of the size, r²SCAN's lowest structures were relaxed again in the large cell. There is no spin–orbit coupling, dispersion term or vibrational energy. Each run's spin is collinear and fixed. Open shells with no net spin were tried only on dangling bonds in a covalent crystal, or where some moments had turned over by themselves. Holes on separate anions were mostly tried only with parallel spins, so their net spin is undecided.", "known_error": "Against 60 measured levels of pairs, most of them in Si and none a deep one in an oxide, this method's HSE06 missed by 0.09 eV on average and by at most 0.42, so close levels or spins may be in the wrong order, and 14 of the 60 came out metastable or at or beyond a band's edge. Against 18 measured binding energies HSE06 missed by 0.21 eV on average and by at most 0.74, nearly always binding too strongly. Other functionals' values weren't checked against measurements. Levels in wide-gap oxides and nitrides are probably less sure, since they move with the share of exact exchange. The large cell moved about 95% of r²SCAN's levels and bindings by 0.09 eV or less, though it tends to move a layered host's further. Searching 61 defects again, with three times the random moves, found a lower state in HSE06 for 5 of them, by 0.2 to 0.5 eV, and at 7 of 183 stable charges.", "definitions": "The two parts are nearest neighbours of their kinds of site, and an interstitial lies beside its partner or on an atom beside it. A binding energy is the separate parts' energy less the pair's, so it's positive where they attract. At a fixed charge the parts share it in the cheapest way that their counted states allow, which may leave a hole (h⁺) or an electron (e⁻) to the crystal. At a given Fermi level each has its own stable charge, and electrons come and go at that level. A neutral defect is the lowest of its neutral state and its charged ones with their carriers given to the crystal, at the band's edge or self-trapped. Each charge has the lowest sites, shape and spin that were found for it, so a level may join states on unlike sites. Levels are thermodynamic. Stable charges, structures and unlabelled values are HSE06's. A level at or just beyond an edge is of a localised state, and may lie inside the real gap, above all where HSE06's is too narrow. Another functional's values are for the same charges, from its own valence band, and may lie outside its own gap. They're left out where no such state was obtained in it, or its lowest isn't counted. A state isn't counted if a carrier has over 30% of its weight spread on the far half of the atoms, so shallow, hydrogen-like levels are missing, and such a donor or acceptor shows as charged across the gap. Nor is one in which the host breaks down at an extreme charge, by joining its anions with more holes than the parts bring or by further atoms leaving their sites, though most that have a milder charge's shape do count, as do most pairs with v_O at +2. Such states weren't searched in full. A state's energy is its cell's less the perfect cell's, with its electrons exchanged at the valence band's top and no reservoir for its atoms. Its nearest atoms are in Å from its middle. An atom's moment is the spin in its share of the cell, which can be a neighbour's dangling bond's. A small v is a vacancy.", "notes_with_values_in_HSE06_unless_they_name_another_method": ["Some of these results are doubtful; see the notes after them."], "band_gap_eV": {"HSE06": 1.51, "r2SCAN": 1.09}, "binding_energies": {"at_fixed_charge": [{"reaction": "Mo_W(0) + v_W(0) → Mo_W–v_W(0)", "binding_eV": {"HSE06": -0.1, "r2SCAN": -0.09, "r2SCAN_in_the_large_cell": -0.1}}, {"reaction": "Mo_W(0) + v_W(-1) → Mo_W–v_W(-1)", "binding_eV": {"HSE06": -0.02, "r2SCAN": -0.02, "r2SCAN_in_the_large_cell": -0.03}}, {"reaction": "Mo_W(0) + v_W(-2) → Mo_W–v_W(-2)", "binding_eV": {"HSE06": 0.0, "r2SCAN": -0.01, "r2SCAN_in_the_large_cell": -0.01}}, {"reaction": "Mo_W(0) + v_W(-3) → Mo_W–v_W(-3)", "binding_eV": {"HSE06": 0.03, "r2SCAN": 0.03, "r2SCAN_in_the_large_cell": 0.05}}], "by_fermi_level_in_HSE06": [{"fermi_level": "the valence band's top", "reaction": "Mo_W(0) + v_W(0) → Mo_W–v_W(0)", "binding_eV": {"HSE06": -0.1}}, {"fermi_level": "mid-gap", "reaction": "Mo_W(0) + v_W(-1) → Mo_W–v_W(-1)", "binding_eV": {"HSE06": -0.02}}, {"fermi_level": "the conduction band's bottom", "reaction": "Mo_W(0) + v_W(-3) → Mo_W–v_W(-3)", "binding_eV": {"HSE06": 0.03}}], "between_neutral_defects_in_HSE06": {"binding_eV": {"HSE06": -0.1}, "with_their_carriers_in_the_crystal": []}}, "stable_charges_in_HSE06": [0, -1, -2, -3], "charge_transition_levels": [{"transition": "(0/-1)", "above_valence_band_eV": {"HSE06": 0.16, "r2SCAN": 0.03, "r2SCAN_in_the_large_cell": 0.04}, "below_conduction_band_in_HSE06_eV": 1.34}, {"transition": "(-1/-2)", "above_valence_band_eV": {"HSE06": 0.8, "r2SCAN": 0.61, "r2SCAN_in_the_large_cell": 0.56}, "below_conduction_band_in_HSE06_eV": 0.71}, {"transition": "(-2/-3)", "above_valence_band_eV": {"HSE06": 1.4, "r2SCAN": 1.15, "r2SCAN_in_the_large_cell": 1.03}, "below_conduction_band_in_HSE06_eV": 0.11}], "parts_alone": {"Mo_W": {"stable_charges_in_HSE06": [0], "charge_transition_levels": []}, "v_W": {"stable_charges_in_HSE06": [0, -1, -2, -3], "charge_transition_levels": [{"transition": "(0/-1)", "above_valence_band_eV": {"HSE06": 0.25, "r2SCAN": 0.1, "r2SCAN_in_the_large_cell": 0.11}, "below_conduction_band_in_HSE06_eV": 1.26}, {"transition": "(-1/-2)", "above_valence_band_eV": {"HSE06": 0.81, "r2SCAN": 0.62, "r2SCAN_in_the_large_cell": 0.57}, "below_conduction_band_in_HSE06_eV": 0.7}, {"transition": "(-2/-3)", "above_valence_band_eV": {"HSE06": 1.44, "r2SCAN": 1.19, "r2SCAN_in_the_large_cell": 1.1}, "below_conduction_band_in_HSE06_eV": 0.07}]}}, "states": [{"method": "HSE06", "charge": 0, "stable_for_fermi_levels_eV": [0.0, 0.16], "net_spin_μB": 0, "structure": "One Mo lies on a 6-fold site of W, with 6 S at 2.30 to 2.41 Å. A 6-fold site of W is empty, 3.16 Å from the Mo.", "energy_eV": {"HSE06": 15820.938}, "of_which_Kumagai_Oba_correction_eV": 0, "nearest_atoms": ["Mo -0.76 -1.39 0.01", "S 0.73 -0.48 1.51", "S -0.82 -3.21 1.54", "S -2.34 -0.41 1.53", "S -0.81 -3.19 -1.57", "S -0.86 2.28 -1.53", "S 0.80 -0.51 -1.58", "S -2.34 -0.41 -1.54", "S 2.42 2.30 1.53", "S 2.40 2.36 -1.57", "S -0.86 2.36 1.57", "W 2.29 -1.38 -0.06", "W 0.76 -4.10 -0.02", "W -2.38 -4.09 -0.02", "W -0.87 4.09 0.03", "W -2.40 1.44 -0.02", "W -3.93 -1.32 -0.01", "W 2.42 4.10 -0.03", "W 3.94 1.46 0.00"], "next_state_found": {"method": "HSE06", "higher_by_eV": {"HSE06": 0.13}, "net_spin_μB": 2, "structure": "One Mo lies on a 6-fold site of W, with 6 S at 2.37 to 2.39 Å. A 6-fold site of W is empty, 3.20 Å from the Mo. Its largest moments, in μB, are 0.45 on Mo, 0.42 on S, 0.42 on S, 0.20 on W, 0.14 on S and 0.14 on S."}}, {"method": "HSE06", "charge": -1, "stable_for_fermi_levels_eV": [0.16, 0.8], "net_spin_μB": 1, "structure": "One Mo lies on a 6-fold site of W, with 6 S at 2.37 to 2.40 Å and 1 W at 3.05 Å. A 6-fold site of W is empty, 3.17 Å from the Mo. Its largest moments, in μB, are 0.45 on Mo, 0.18 on W and 0.15 on W.", "energy_eV": {"HSE06": 15821.102}, "of_which_Kumagai_Oba_correction_eV": 0.394, "nearest_atoms": ["Mo -1.58 0.02 0.00", "S -0.02 0.91 1.53", "S -0.03 0.92 -1.54", "S -3.17 0.90 -1.55", "S -3.17 0.90 1.55", "S -1.53 -1.82 -1.54", "S -1.53 -1.82 1.54", "S 1.59 -1.89 -1.54", "S 1.59 -1.90 1.55", "S 3.27 0.95 1.55", "S 3.27 0.95 -1.56", "W -0.05 2.65 0.00", "W -3.17 2.71 0.00", "W -3.12 -2.73 0.00", "W -4.74 -0.01 0.00", "W 3.08 -2.79 0.00", "W 0.02 -2.77 0.00", "W 4.77 0.07 0.00", "W 3.24 2.71 0.00"], "next_state_found": {"method": "HSE06", "higher_by_eV": {"HSE06": 0.21}, "net_spin_μB": 3, "structure": "One Mo lies on a 6-fold site of W, with 6 S at 2.38 to 2.39 Å. A 6-fold site of W is empty, 3.18 Å from the Mo. Its largest moments, in μB, are 0.51 on S, 0.51 on S, 0.43 on Mo, 0.33 on W, 0.25 on W and 0.21 on W."}}, {"method": "HSE06", "charge": -2, "stable_for_fermi_levels_eV": [0.8, 1.4], "net_spin_μB": 2, "structure": "One Mo lies on a 6-fold site of W, with 6 S at 2.35 to 2.41 Å. A 6-fold site of W is empty, 3.21 Å from the Mo. Its largest moments, in μB, are 0.47 on Mo, 0.31 on W, 0.23 on W, 0.21 on W, 0.16 on W and 0.14 on W.", "energy_eV": {"HSE06": 15821.904}, "of_which_Kumagai_Oba_correction_eV": 1.077, "nearest_atoms": ["Mo 0.83 1.37 0.00", "S 0.83 -0.41 -1.54", "S 0.83 -0.41 1.54", "S 2.38 2.30 -1.56", "S 2.38 2.30 1.56", "S -0.83 2.22 1.53", "S -0.83 2.22 -1.53", "S -2.44 -0.44 1.54", "S -0.83 -3.26 -1.53", "S -2.45 -0.43 -1.55", "S -0.83 -3.27 1.54", "W 2.34 -1.29 0.00", "W 3.94 1.39 0.00", "W 2.35 4.11 0.00", "W -3.99 -1.33 0.00", "W -2.45 1.34 0.00", "W -0.83 4.07 0.00", "W 0.68 -4.16 0.00", "W -2.37 -4.16 0.00"], "next_state_found": {"method": "HSE06", "higher_by_eV": {"HSE06": 0.01}, "net_spin_μB": 0, "structure": "One Mo lies on a 6-fold site of W, with 6 S at 2.37 to 2.40 Å. A 6-fold site of W is empty, 3.21 Å from the Mo. Its largest moments, in μB, are 0.50 on Mo, -0.27 on W, -0.23 on W, 0.15 on W and -0.12 on W."}}, {"method": "HSE06", "charge": -3, "stable_for_fermi_levels_eV": [1.4, 1.51], "net_spin_μB": 1, "structure": "One Mo lies on a 6-fold site of W, with 6 S at 2.37 to 2.39 Å. A 6-fold site of W is empty, 3.19 Å from the Mo. Its largest moments, in μB, are 0.35 on W and 0.24 on W.", "energy_eV": {"HSE06": 15823.305}, "of_which_Kumagai_Oba_correction_eV": 2.059, "nearest_atoms": ["Mo 1.60 0.00 0.00", "S 0.04 0.93 1.52", "S 0.04 0.93 -1.52", "S 3.17 0.92 -1.55", "S 3.17 0.92 1.55", "S 1.54 -1.82 1.55", "S 1.54 -1.82 -1.55", "S -1.60 -1.85 -1.52", "S -1.60 -1.85 1.53", "S -3.27 0.96 1.53", "S -3.28 0.96 -1.54", "W 0.08 2.68 0.00", "W 4.72 0.00 0.00", "W 3.12 -2.74 0.00", "W -0.02 -2.73 0.00", "W -3.11 -2.77 0.00", "W 3.18 2.75 0.00", "W -3.27 2.71 0.00", "W -4.80 0.07 0.00"], "next_state_found": {"method": "HSE06", "higher_by_eV": {"HSE06": 0.21}, "net_spin_μB": 3, "structure": "One Mo lies on a 6-fold site of W, with 6 S at 2.37 to 2.41 Å. A 6-fold site of W is empty, 3.19 Å from the Mo. Its largest moments, in μB, are 0.52 on Mo, 0.36 on W, 0.35 on W, 0.31 on W, 0.30 on W and 0.25 on W."}}, {"method": "HSE06", "charge": -4, "stable_for_fermi_levels_eV": null, "net_spin_μB": 0, "structure": "One Mo lies on a 6-fold site of W, with 6 S at 2.35 to 2.41 Å. A 6-fold site of W is empty, 3.22 Å from the Mo.", "energy_eV": {"HSE06": 15825.255}, "of_which_Kumagai_Oba_correction_eV": 3.299}], "search": {"charges_tried": [-6, -5, -4, -3, -2, -1, 0, 1, 2], "r2SCAN_relaxations_in_the_small_cell": 385, "r2SCAN_relaxations_in_the_main_cell": 26, "HSE06_relaxations": 16}, "host_crystal": {"lattice": "measured (Schutte et al., Journal of Solid State Chemistry, 1987, doi:10.1016/0022-4596(87)90057-0), with the atoms relaxed in r²SCAN", "primitive_cell_Å": ["3.1530 0.0000 0.0000", "-1.5765 2.7306 0.0000", "0.0000 0.0000 12.3230"], "atoms_Å": ["W 0.0000 1.8204 3.0808", "W 1.5765 0.9102 9.2423", "S 0.0000 1.8204 7.6779", "S 1.5765 0.9102 4.6451", "S 1.5765 0.9102 1.5164", "S 0.0000 1.8204 10.8066"], "static_permittivity_in_r2SCAN_xx_yy_zz": [13.4, 13.4, 5.8], "supercells": {"small": {"atoms": 72, "nearest_image_Å": 10.9}, "main": {"atoms": 120, "nearest_image_Å": 12.6, "matrix": [[0, -4, 0], [1, 0, 1], [-5, -3, 0]], "k_point": [0.23, 0.27, 0.25]}, "large": {"atoms": 240, "nearest_image_Å": 17.6}}}, "notes_on_the_results": {"notes_with_values_in_HSE06_unless_they_name_another_method": ["Mo_W–v_W(-2) has another spin within 0.1 eV, so its spin is undecided.", "Mo_W–v_W(-3) moves, in r²SCAN, by -0.22 eV in the large cell, so its energy isn't converged with the size.", "Mo_W–v_W(-3) fits a point charge poorly, so its correction may be off by 0.2 eV, by a rough estimate.", "v_W(-2) has another spin within 0.1 eV, so its spin is undecided.", "v_W(-3) fits a point charge poorly, so its correction may be off by 0.2 eV, by a rough estimate."]}, "run_times": ["search of many r²SCAN relaxations, four at a time, in the small cell, 13 runs (71 to 72 atoms): 488 to 2,496 s each on 16 vCPUs (AMD EPYC, Intel Xeon).", "r²SCAN relaxation, in the main cell, 27 runs: 48 to 316 s each on 8 vCPUs (AMD EPYC, Intel Xeon).", "HSE06 band edges, in the primitive cell (6 atoms): 13 s on 32 vCPUs (AMD EPYC).", "r²SCAN band edges, in the primitive cell, 2 runs (6 atoms): 6 to 11 s each on 32 vCPUs (AMD EPYC).", "HSE06 relaxation, in the main cell, 17 runs: 6 to 19 s each on one H100.", "r²SCAN relaxation, in the large cell, 5 runs: 4 to 9 s each on one H100."]}